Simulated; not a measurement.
{"material": "amorphous Ge₀.₇Er₀.₃O₁.₈₅ on GaN", "family": "amorphous insulators on GaN and silicon carbide", "design": {"channel": "GaN", "host": "Ge", "guest": "Er", "share": 0.3, "nitrogen": 0}, "what": "one periodic stack of amorphous Ge₀.₇Er₀.₃O₁.₈₅ and GaN(0001), with two interfaces", "formula": "Er12Ga120Ge28H18N120O83", "method": "Quenched from the melt with the learned potential PET-MAD, and partly relaxed in r²SCAN (our DFT code) with the channel's inner planes held. The barriers use this stack's line-up, HSE06 edges for the channel, and dielectric-dependent PBE0 edges for the vibrating glass. The channel is two mirrored halves, whose backs are capped with hydrogen and face each other across a gap.", "check_against_measurements": {"summary": "Barriers for holes were compared with 18 photoemission values from three groups, mostly of simple oxides on GaN. A change of insulator within one group's values was 0.63 eV off, against 1.03 eV for predicting no change, but among the metal oxides alone it was hardly better than predicting no change. Barriers for electrons failed the same check (1.6 eV off, no better than no change), and oxynitrides, the interface's own dipole and the other properties are unchecked.", "properties": {"barrier for holes": {"bar": "missed, with an error in a change of 0.63 eV, where 0.5 was allowed and predicting no change gives 1.03", "least_change_taken_as_resolved": "0.65 eV"}}, "failed": {"barrier for electrons": "an error in a change of 1.63 eV, against a bar of 0.50 and 1.60 for predicting no change"}}, "known_limit": "Against 12 measured cases on GaN and SiC, ten of this method's conduction edges were within about 0.8 eV, as often high as low. MgO's was about 3 eV too low, and that of an oxide of Al and Ti 1.5 eV too high. So a change in the barrier for electrons between insulators was no better than predicting none. Where our DFT code holds a lanthanide's 4f shell in the core, it uses pslibrary's PAW files with an added f projector. That projector was set by agreement with VASP, so a repeat in VASP isn't wholly independent.", "caveats": ["The learned potential treated Er as Y. DFT has Er with its 4f shell in the core, so the edges leave out any 4f levels.", "By our own rule, a cell is partly crystallised if its cations' strongest Bragg peak is over half a perfect crystal's. Glassy ones have 0.15 to 0.4 of it, and some lie between.", "The hybrid's gaps of these glasses can miss those of real films by about 2 eV either way. Silica's is 9.9 eV against a measured 8.9 (Afanas'ev and Stesmans, 2000), and MgO's barriers on GaN are 2.3 eV for holes and 0.1 for electrons, against a measured 1.2 and 2.8 (Supardan and colleagues, 2019)."], "quench_ps": 14.1, "partly_crystallised": false, "strongest_bragg_peak_of_the_cations": 0.231, "barriers_ev": {"electrons": 1.557, "holes": 1.169}, "r2scan_gap_at_one_k_point_ev": 1.916, "largest_force_left_ev_angstrom": 0.07, "structure_from_learned_potential": {"lattice_angstrom": [[9.567, 5.524, 0.0], [-9.567, 5.524, 0.0], [0.0, 0.0, 47.553]], "sites_fractional": [["Ga", 0.999, 0.499, 0.5892], ["Ga", 0.1686, 0.8322, 0.5902], ["Ga", 0.0042, 0.0033, 0.5884], ["Ga", 0.1707, 0.3354, 0.5874], ["Ga", 0.3357, 0.6671, 0.5872], ["Ga", 0.3359, 0.1686, 0.5933], ["Ga", 0.5024, 0.4996, 0.587], ["Ga", 0.6664, 0.8351, 0.5886], ["Ga", 0.5058, 0.0037, 0.591], ["Ga", 0.6702, 0.3342, 0.5925], ["Ga", 0.8339, 0.6681, 0.5896], ["Ga", 0.8392, 0.1683, 0.591], ["N", 0.1673, 0.6659, 0.5759], ["N", 0.3355, 0.0013, 0.5783], ["N", 0.1724, 0.1686, 0.576], ["N", 0.3371, 0.502, 0.5749], ["N", 0.4995, 0.835, 0.5759], ["N", 0.5029, 0.3321, 0.5773], ["N", 0.6683, 0.6676, 0.5754], ["N", 0.8355, 0.0019, 0.5765], ["N", 0.6735, 0.1697, 0.577], ["N", 0.835, 0.5027, 0.5767], ["N", 0.0029, 0.8343, 0.5769], ["N", 0.0025, 0.3347, 0.5761], ["Ga", 0.1662, 0.6665, 0.5351], ["Ga", 0.334, 0.0008, 0.5365], ["Ga", 0.1685, 0.1668, 0.5353], ["Ga", 0.3338, 0.5003, 0.5343], ["Ga", 0.5001, 0.8343, 0.5351], ["Ga", 0.5005, 0.3319, 0.536], ["Ga", 0.6673, 0.667, 0.5348], ["Ga", 0.8337, 0.001, 0.5354], ["Ga", 0.668, 0.1675, 0.5361], ["Ga", 0.8328, 0.4998, 0.5357], ["Ga", 0.0003, 0.833, 0.5355], ["Ga", 0.9996, 0.3332, 0.5352], ["N", 0.0, 0.5, 0.5219], ["N", 0.1667, 0.8333, 0.5219], ["N", 0.0, 0.0, 0.5219], ["N", 0.1667, 0.3333, 0.5219], ["N", 0.3333, 0.6667, 0.5219], ["N", 0.3333, 0.1667, 0.5219], ["N", 0.5, 0.5, 0.5219], ["N", 0.6667, 0.8333, 0.5219], ["N", 0.5, 0.0, 0.5219], ["N", 0.6667, 0.3333, 0.5219], ["N", 0.8333, 0.6667, 0.5219], ["N", 0.8333, 0.1667, 0.5219], ["Ga", 0.0, 0.5, 0.4808], ["Ga", 0.1667, 0.8333, 0.4808], ["Ga", 0.0, 0.0, 0.4808], ["Ga", 0.1667, 0.3333, 0.4808], ["Ga", 0.3333, 0.6667, 0.4808], ["Ga", 0.3333, 0.1667, 0.4808], ["Ga", 0.5, 0.5, 0.4808], ["Ga", 0.6667, 0.8333, 0.4808], ["Ga", 0.5, 0.0, 0.4808], ["Ga", 0.6667, 0.3333, 0.4808], ["Ga", 0.8333, 0.6667, 0.4808], ["Ga", 0.8333, 0.1667, 0.4808], ["N", 0.1667, 0.6667, 0.4673], ["N", 0.3333, 1.0, 0.4673], ["N", 0.1667, 0.1667, 0.4673], ["N", 0.3333, 0.5, 0.4673], ["N", 0.5, 0.8333, 0.4673], ["N", 0.5, 0.3333, 0.4673], ["N", 0.6667, 0.6667, 0.4673], ["N", 0.8333, 1.0, 0.4673], ["N", 0.6667, 0.1667, 0.4673], ["N", 0.8333, 0.5, 0.4673], ["N", 0.0, 0.8333, 0.4673], ["N", 1.0, 0.3333, 0.4673], ["Ga", 0.1667, 0.6667, 0.4262], ["Ga", 0.3333, 1.0, 0.4262], ["Ga", 0.1667, 0.1667, 0.4262], ["Ga", 0.3333, 0.5, 0.4262], ["Ga", 0.5, 0.8333, 0.4262], ["Ga", 0.5, 0.3333, 0.4262], ["Ga", 0.6667, 0.6667, 0.4262], ["Ga", 0.8333, 1.0, 0.4262], ["Ga", 0.6667, 0.1667, 0.4262], ["Ga", 0.8333, 0.5, 0.4262], ["Ga", 0.0, 0.8333, 0.4262], ["Ga", 1.0, 0.3333, 0.4262], ["N", 0.0, 0.5, 0.4127], ["N", 0.1667, 0.8333, 0.4127], ["N", 0.0, 0.0, 0.4127], ["N", 0.1667, 0.3333, 0.4127], ["N", 0.3333, 0.6667, 0.4127], ["N", 0.3333, 0.1667, 0.4127], ["N", 0.5, 0.5, 0.4127], ["N", 0.6667, 0.8333, 0.4127], ["N", 0.5, 0.0, 0.4127], ["N", 0.6667, 0.3333, 0.4127], ["N", 0.8333, 0.6667, 0.4127], ["N", 0.8333, 0.1667, 0.4127], ["Ga", 0.0, 0.5, 0.3716], ["Ga", 0.1667, 0.8333, 0.3716], ["Ga", 0.0, 0.0, 0.3716], ["Ga", 0.1667, 0.3333, 0.3716], ["Ga", 0.3333, 0.6667, 0.3716], ["Ga", 0.3333, 0.1667, 0.3716], ["Ga", 0.5, 0.5, 0.3716], ["Ga", 0.6667, 0.8333, 0.3716], ["Ga", 0.5, 0.0, 0.3716], ["Ga", 0.6667, 0.3333, 0.3716], ["Ga", 0.8333, 0.6667, 0.3716], ["Ga", 0.8333, 0.1667, 0.3716], ["N", 0.1667, 0.6667, 0.3581], ["N", 0.3333, 1.0, 0.3581], ["N", 0.1667, 0.1667, 0.3581], ["N", 0.3333, 0.5, 0.3581], ["N", 0.5, 0.8333, 0.3581], ["N", 0.5, 0.3333, 0.3581], ["N", 0.6667, 0.6667, 0.3581], ["N", 0.8333, 1.0, 0.3581], ["N", 0.6667, 0.1667, 0.3581], ["N", 0.8333, 0.5, 0.3581], ["N", 0.0, 0.8333, 0.3581], ["N", 1.0, 0.3333, 0.3581], ["H", 0.3333, 1.0, 0.3366], ["H", 0.1667, 0.1667, 0.3366], ["H", 0.3333, 0.5, 0.3366], ["H", 0.5, 0.8333, 0.3366], ["H", 0.6667, 0.6667, 0.3366], ["H", 0.6667, 0.1667, 0.3366], ["H", 0.8333, 0.5, 0.3366], ["H", 0.0, 0.8333, 0.3366], ["H", 1.0, 0.3333, 0.3366], ["Ga", 0.9941, 0.4952, 0.0013], ["Ga", 0.1675, 0.8329, 0.0011], ["Ga", 0.9997, 0.9995, 0.0001], ["Ga", 0.1629, 0.3296, 0.0023], ["Ga", 0.3264, 0.6636, 0.0002], ["Ga", 0.3364, 0.1646, 0.9997], ["Ga", 0.4921, 0.4946, 0.0003], ["Ga", 0.6643, 0.8335, 0.0003], ["Ga", 0.4984, 0.9949, 0.0017], ["Ga", 0.6614, 0.3318, 0.9978], ["Ga", 0.8296, 0.6677, 0.9978], ["Ga", 0.8287, 0.1636, 0.0024], ["N", 0.1611, 0.6631, 0.0138], ["N", 0.3332, 0.999, 0.0143], ["N", 0.1687, 0.1646, 0.0127], ["N", 0.3277, 0.4985, 0.0143], ["N", 0.4958, 0.8268, 0.0138], ["N", 0.4972, 0.3316, 0.0135], ["N", 0.6611, 0.6635, 0.0124], ["N", 0.8321, 0.9984, 0.0144], ["N", 0.6621, 0.1662, 0.0135], ["N", 0.8279, 0.5, 0.0121], ["N", 0.9986, 0.8311, 0.0131], ["N", 0.9968, 0.3301, 0.0148], ["Ga", 0.1663, 0.6662, 0.0547], ["Ga", 0.3333, 0.0001, 0.0549], ["Ga", 0.1673, 0.1659, 0.0544], ["Ga", 0.3332, 0.5004, 0.0549], ["Ga", 0.4997, 0.8321, 0.0548], ["Ga", 0.5, 0.333, 0.0543], ["Ga", 0.6663, 0.6661, 0.0539], ["Ga", 0.8334, 0.9996, 0.055], ["Ga", 0.6659, 0.1674, 0.0546], ["Ga", 0.8319, 0.5002, 0.0537], ["Ga", 0.9995, 0.8325, 0.0542], ["Ga", 0.9998, 0.3332, 0.0553], ["N", 0.0, 0.5, 0.0681], ["N", 0.1667, 0.8333, 0.0681], ["N", 0.0, 0.0, 0.0681], ["N", 0.1667, 0.3333, 0.0681], ["N", 0.3333, 0.6667, 0.0681], ["N", 0.3333, 0.1667, 0.0681], ["N", 0.5, 0.5, 0.0681], ["N", 0.6667, 0.8333, 0.0681], ["N", 0.5, 0.0, 0.0681], ["N", 0.6667, 0.3333, 0.0681], ["N", 0.8333, 0.6667, 0.0681], ["N", 0.8333, 0.1667, 0.0681], ["Ga", 0.0, 0.5, 0.1092], ["Ga", 0.1667, 0.8333, 0.1092], ["Ga", 0.0, 0.0, 0.1092], ["Ga", 0.1667, 0.3333, 0.1092], ["Ga", 0.3333, 0.6667, 0.1092], ["Ga", 0.3333, 0.1667, 0.1092], ["Ga", 0.5, 0.5, 0.1092], ["Ga", 0.6667, 0.8333, 0.1092], ["Ga", 0.5, 0.0, 0.1092], ["Ga", 0.6667, 0.3333, 0.1092], ["Ga", 0.8333, 0.6667, 0.1092], ["Ga", 0.8333, 0.1667, 0.1092], ["N", 0.1667, 0.6667, 0.1227], ["N", 0.3333, 1.0, 0.1227], ["N", 0.1667, 0.1667, 0.1227], ["N", 0.3333, 0.5, 0.1227], ["N", 0.5, 0.8333, 0.1227], ["N", 0.5, 0.3333, 0.1227], ["N", 0.6667, 0.6667, 0.1227], ["N", 0.8333, 1.0, 0.1227], ["N", 0.6667, 0.1667, 0.1227], ["N", 0.8333, 0.5, 0.1227], ["N", 0.0, 0.8333, 0.1227], ["N", 1.0, 0.3333, 0.1227], ["Ga", 0.1667, 0.6667, 0.1638], ["Ga", 0.3333, 1.0, 0.1638], ["Ga", 0.1667, 0.1667, 0.1638], ["Ga", 0.3333, 0.5, 0.1638], ["Ga", 0.5, 0.8333, 0.1638], ["Ga", 0.5, 0.3333, 0.1638], ["Ga", 0.6667, 0.6667, 0.1638], ["Ga", 0.8333, 1.0, 0.1638], ["Ga", 0.6667, 0.1667, 0.1638], ["Ga", 0.8333, 0.5, 0.1638], ["Ga", 0.0, 0.8333, 0.1638], ["Ga", 1.0, 0.3333, 0.1638], ["N", 0.0, 0.5, 0.1773], ["N", 0.1667, 0.8333, 0.1773], ["N", 0.0, 0.0, 0.1773], ["N", 0.1667, 0.3333, 0.1773], ["N", 0.3333, 0.6667, 0.1773], ["N", 0.3333, 0.1667, 0.1773], ["N", 0.5, 0.5, 0.1773], ["N", 0.6667, 0.8333, 0.1773], ["N", 0.5, 0.0, 0.1773], ["N", 0.6667, 0.3333, 0.1773], ["N", 0.8333, 0.6667, 0.1773], ["N", 0.8333, 0.1667, 0.1773], ["Ga", 0.0, 0.5, 0.2185], ["Ga", 0.1667, 0.8333, 0.2185], ["Ga", 0.0, 0.0, 0.2185], ["Ga", 0.1667, 0.3333, 0.2185], ["Ga", 0.3333, 0.6667, 0.2185], ["Ga", 0.3333, 0.1667, 0.2185], ["Ga", 0.5, 0.5, 0.2185], ["Ga", 0.6667, 0.8333, 0.2185], ["Ga", 0.5, 0.0, 0.2185], ["Ga", 0.6667, 0.3333, 0.2185], ["Ga", 0.8333, 0.6667, 0.2185], ["Ga", 0.8333, 0.1667, 0.2185], ["N", 0.1667, 0.6667, 0.2319], ["N", 0.3333, 1.0, 0.2319], ["N", 0.1667, 0.1667, 0.2319], ["N", 0.3333, 0.5, 0.2319], ["N", 0.5, 0.8333, 0.2319], ["N", 0.5, 0.3333, 0.2319], ["N", 0.6667, 0.6667, 0.2319], ["N", 0.8333, 1.0, 0.2319], ["N", 0.6667, 0.1667, 0.2319], ["N", 0.8333, 0.5, 0.2319], ["N", 0.0, 0.8333, 0.2319], ["N", 1.0, 0.3333, 0.2319], ["H", 0.3333, 1.0, 0.2534], ["H", 0.1667, 0.1667, 0.2534], ["H", 0.3333, 0.5, 0.2534], ["H", 0.5, 0.8333, 0.2534], ["H", 0.6667, 0.6667, 0.2534], ["H", 0.6667, 0.1667, 0.2534], ["H", 0.8333, 0.5, 0.2534], ["H", 0.0, 0.8333, 0.2534], ["H", 1.0, 0.3333, 0.2534], ["O", 0.919, 0.6024, 0.9136], ["O", 0.3047, 0.6319, 0.6273], ["Ge", 0.1427, 0.5316, 0.7971], ["O", 0.2141, 0.3429, 0.7314], ["O", 0.7153, 0.8953, 0.8618], ["Ge", 0.6207, 0.4124, 0.8135], ["Ge", 0.802, 0.3441, 0.8559], ["O", 0.9103, 0.1961, 0.9157], ["O", 0.7029, 0.3455, 0.6294], ["O", 0.6638, 0.0259, 0.8102], ["Ge", 0.3116, 0.4895, 0.9482], ["O", 0.5788, 0.7412, 0.8002], ["O", 0.3614, 0.5202, 0.6773], ["O", 0.7046, 0.313, 0.8241], ["Ge", 0.5369, 0.0053, 0.6636], ["Ge", 0.512, 0.2696, 0.9344], ["Er", 0.3945, 0.3903, 0.879], ["Ge", 0.9997, 0.1345, 0.6478], ["O", 0.9934, 0.9992, 0.9616], ["O", 0.172, 0.9875, 0.671], ["O", 0.0983, 0.0464, 0.7246], ["O", 0.827, 0.7021, 0.9594], ["O", 0.4676, 0.9447, 0.7579], ["O", 0.5721, 0.4313, 0.9143], ["O", 0.4758, 0.1136, 0.6759], ["O", 0.1223, 0.6284, 0.735], ["Er", 0.8357, 0.3324, 0.657], ["O", 0.177, 0.5198, 0.8322], ["Ge", 0.3615, 0.9847, 0.9452], ["O", 0.1693, 0.6321, 0.6773], ["O", 0.4677, 0.9077, 0.8548], ["O", 0.3475, 0.9643, 0.8053], ["Ge", 0.3277, 0.4864, 0.6433], ["O", 0.7414, 0.16, 0.8647], ["Ge", 0.218, 0.3237, 0.768], ["O", 0.8796, 0.9603, 0.7686], ["O", 0.3025, 0.047, 0.8596], ["O", 0.4923, 0.964, 0.9631], ["O", 0.6552, 0.8206, 0.6265], ["O", 0.5337, 0.3106, 0.7855], ["O", 0.7451, 0.1783, 0.7597], ["Ge", 0.0405, 0.6067, 0.7032], ["O", 0.6809, 0.6941, 0.6765], ["Ge", 0.0423, 0.3102, 0.8919], ["Er", 0.5129, 0.7072, 0.7002], ["Er", 0.6464, 0.6833, 0.8384], ["O", 0.5305, 0.4376, 0.8417], ["O", 0.9106, 0.4262, 0.7003], ["O", 0.6926, 0.8675, 0.9616], ["O", 0.0801, 0.8737, 0.7737], ["Ge", 0.2288, 0.031, 0.8931], ["O", 0.2978, 0.6307, 0.961], ["O", 0.1659, 0.2844, 0.8769], ["Ge", 0.175, 0.2082, 0.706], ["Ge", 0.1634, 0.6532, 0.6419], ["O", 0.0123, 0.5033, 0.6288], ["O", 0.497, 0.5278, 0.627], ["O", 0.5505, 0.0178, 0.6275], ["O", 0.1466, 0.334, 0.9618], ["Ge", 0.8413, 0.8593, 0.9481], ["O", 0.9618, 0.6992, 0.6938], ["O", 0.3631, 0.526, 0.9128], ["O", 0.742, 0.6664, 0.8835], ["O", 0.7437, 0.5907, 0.8081], ["Ge", 0.1014, 0.5883, 0.8556], ["Ge", 0.8049, 0.0457, 0.698], ["Er", 0.5625, 0.1296, 0.7858], ["Ge", 0.8685, 0.8617, 0.8798], ["O", 0.899, 0.1955, 0.63], ["O", 0.6459, 0.3471, 0.9599], ["O", 0.4655, 0.841, 0.6766], ["O", 0.024, 0.0183, 0.6269], ["O", 0.8056, 0.8933, 0.9134], ["O", 0.5191, 0.1188, 0.9226], ["O", 0.928, 0.5463, 0.8461], ["Ge", 0.653, 0.0007, 0.846], ["O", 0.2075, 0.8382, 0.9631], ["O", 0.8296, 0.1808, 0.9637], ["O", 0.3651, 0.1416, 0.9603], ["O", 0.432, 0.4517, 0.9633], ["O", 0.813, 0.6823, 0.6284], ["O", 0.1055, 0.2446, 0.6748], ["Ge", 0.4468, 0.6289, 0.7781], ["O", 0.9797, 0.3891, 0.8683], ["O", 0.3374, 0.2479, 0.6916], ["O", 0.3691, 0.4491, 0.7849], ["O", 0.0881, 0.3729, 0.7783], ["Er", 0.6653, 0.0094, 0.9286], ["O", 0.3047, 0.6605, 0.7832], ["Ge", 0.0466, 0.0032, 0.7608], ["O", 0.156, 0.7967, 0.629], ["Er", 0.114, 0.6572, 0.9308], ["O", 0.0465, 0.9557, 0.8927], ["O", 0.0958, 0.4398, 0.9198], ["O", 0.2164, 0.65, 0.8862], ["Er", 0.6744, 0.9355, 0.7646], ["O", 0.0448, 0.6082, 0.7898], ["O", 0.9878, 0.4737, 0.9625], ["Er", 0.25, 0.8176, 0.7644], ["Ge", 0.3287, 0.9246, 0.8404], ["O", 0.3587, 0.1953, 0.6309], ["O", 0.4486, 0.6143, 0.864], ["O", 0.7165, 0.1142, 0.6772], ["Er", 0.966, 0.8376, 0.664], ["O", 0.6907, 0.9078, 0.7177], ["O", 0.2537, 0.9105, 0.9141], ["O", 0.8944, 0.8293, 0.8443], ["O", 0.1628, 0.7671, 0.8423], ["Er", 0.9673, 0.7294, 0.8135], ["Ge", 0.6592, 0.6795, 0.6411], ["Ge", 0.3332, 0.1307, 0.6653], ["O", 0.5117, 0.691, 0.7456], ["Er", 0.9267, 0.3328, 0.7417], ["O", 0.9348, 0.1781, 0.7173], ["Ge", 0.3954, 0.6809, 0.891], ["Ge", 0.9801, 0.3187, 0.9472], ["O", 0.7144, 0.3759, 0.8825], ["Ge", 0.7517, 0.5289, 0.9008], ["O", 0.3359, 0.2014, 0.9074], ["O", 0.8831, 0.9929, 0.6714], ["O", 0.171, 0.1588, 0.7792], ["O", 0.1955, 0.3429, 0.626], ["O", 0.4865, 0.8263, 0.911]]}, "structure_after_r2scan": {"lattice_angstrom": [[9.567, 5.524, 0.0], [-9.567, 5.524, 0.0], [0.0, 0.0, 47.553]], "sites_fractional": [["Ga", 0.9999, 0.4996, 0.5896], ["Ga", 0.1696, 0.833, 0.5904], ["Ga", 0.0047, 0.0037, 0.5886], ["Ga", 0.1721, 0.3364, 0.5881], ["Ga", 0.3363, 0.6677, 0.5875], ["Ga", 0.3368, 0.1685, 0.5936], ["Ga", 0.5034, 0.5004, 0.5872], ["Ga", 0.6673, 0.8361, 0.5886], ["Ga", 0.5063, 0.004, 0.5911], ["Ga", 0.6719, 0.3342, 0.5932], ["Ga", 0.8348, 0.6689, 0.5897], ["Ga", 0.8403, 0.1692, 0.5916], ["N", 0.168, 0.6663, 0.5761], ["N", 0.3363, 0.0019, 0.5783], ["N", 0.1733, 0.1695, 0.5764], ["N", 0.3381, 0.5028, 0.5751], ["N", 0.5002, 0.8353, 0.576], ["N", 0.5042, 0.3327, 0.5778], ["N", 0.6692, 0.6683, 0.5754], ["N", 0.8363, 0.003, 0.5766], ["N", 0.6744, 0.1698, 0.5773], ["N", 0.8359, 0.5033, 0.577], ["N", 0.0038, 0.8351, 0.577], ["N", 0.0036, 0.3354, 0.5765], ["Ga", 0.1662, 0.6666, 0.5352], ["Ga", 0.3341, 0.0009, 0.5365], ["Ga", 0.1686, 0.1671, 0.5356], ["Ga", 0.3338, 0.5003, 0.5345], ["Ga", 0.5001, 0.8344, 0.5352], ["Ga", 0.5007, 0.332, 0.5363], ["Ga", 0.6674, 0.6671, 0.5349], ["Ga", 0.8338, 0.0013, 0.5355], ["Ga", 0.6682, 0.1676, 0.5363], ["Ga", 0.8329, 0.4999, 0.536], ["Ga", 0.0005, 0.8332, 0.5357], ["Ga", 0.9997, 0.3333, 0.5355], ["N", 0.0, 0.5, 0.5219], ["N", 0.1667, 0.8333, 0.5219], ["N", 0.0, 0.0, 0.5219], ["N", 0.1667, 0.3333, 0.5219], ["N", 0.3333, 0.6667, 0.5219], ["N", 0.3333, 0.1667, 0.5219], ["N", 0.5, 0.5, 0.5219], ["N", 0.6667, 0.8333, 0.5219], ["N", 0.5, 0.0, 0.5219], ["N", 0.6667, 0.3333, 0.5219], ["N", 0.8333, 0.6667, 0.5219], ["N", 0.8333, 0.1667, 0.5219], ["Ga", 0.0, 0.5, 0.4808], ["Ga", 0.1667, 0.8333, 0.4808], ["Ga", 0.0, 0.0, 0.4808], ["Ga", 0.1667, 0.3333, 0.4808], ["Ga", 0.3333, 0.6667, 0.4808], ["Ga", 0.3333, 0.1667, 0.4808], ["Ga", 0.5, 0.5, 0.4808], ["Ga", 0.6667, 0.8333, 0.4808], ["Ga", 0.5, 0.0, 0.4808], ["Ga", 0.6667, 0.3333, 0.4808], ["Ga", 0.8333, 0.6667, 0.4808], ["Ga", 0.8333, 0.1667, 0.4808], ["N", 0.1667, 0.6667, 0.4673], ["N", 0.3333, 1.0, 0.4673], ["N", 0.1667, 0.1667, 0.4673], ["N", 0.3333, 0.5, 0.4673], ["N", 0.5, 0.8333, 0.4673], ["N", 0.5, 0.3333, 0.4673], ["N", 0.6667, 0.6667, 0.4673], ["N", 0.8333, 1.0, 0.4673], ["N", 0.6667, 0.1667, 0.4673], ["N", 0.8333, 0.5, 0.4673], ["N", 0.0, 0.8333, 0.4673], ["N", 1.0, 0.3333, 0.4673], ["Ga", 0.1667, 0.6667, 0.4262], ["Ga", 0.3333, 1.0, 0.4262], ["Ga", 0.1667, 0.1667, 0.4262], ["Ga", 0.3333, 0.5, 0.4262], ["Ga", 0.5, 0.8333, 0.4262], ["Ga", 0.5, 0.3333, 0.4262], ["Ga", 0.6667, 0.6667, 0.4262], ["Ga", 0.8333, 1.0, 0.4262], ["Ga", 0.6667, 0.1667, 0.4262], ["Ga", 0.8333, 0.5, 0.4262], ["Ga", 0.0, 0.8333, 0.4262], ["Ga", 1.0, 0.3333, 0.4262], ["N", 0.0, 0.5, 0.4127], ["N", 0.1667, 0.8333, 0.4127], ["N", 0.0, 0.0, 0.4127], ["N", 0.1667, 0.3333, 0.4127], ["N", 0.3333, 0.6667, 0.4127], ["N", 0.3333, 0.1667, 0.4127], ["N", 0.5, 0.5, 0.4127], ["N", 0.6667, 0.8333, 0.4127], ["N", 0.5, 0.0, 0.4127], ["N", 0.6667, 0.3333, 0.4127], ["N", 0.8333, 0.6667, 0.4127], ["N", 0.8333, 0.1667, 0.4127], ["Ga", 0.0, 0.5, 0.3716], ["Ga", 0.1667, 0.8333, 0.3716], ["Ga", 0.0, 0.0, 0.3716], ["Ga", 0.1667, 0.3333, 0.3716], ["Ga", 0.3333, 0.6667, 0.3716], ["Ga", 0.3333, 0.1667, 0.3716], ["Ga", 0.5, 0.5, 0.3716], ["Ga", 0.6667, 0.8333, 0.3716], ["Ga", 0.5, 0.0, 0.3716], ["Ga", 0.6667, 0.3333, 0.3716], ["Ga", 0.8333, 0.6667, 0.3716], ["Ga", 0.8333, 0.1667, 0.3716], ["N", 0.1667, 0.6667, 0.3581], ["N", 0.3333, 1.0, 0.3581], ["N", 0.1667, 0.1667, 0.3581], ["N", 0.3333, 0.5, 0.3581], ["N", 0.5, 0.8333, 0.3581], ["N", 0.5, 0.3333, 0.3581], ["N", 0.6667, 0.6667, 0.3581], ["N", 0.8333, 1.0, 0.3581], ["N", 0.6667, 0.1667, 0.3581], ["N", 0.8333, 0.5, 0.3581], ["N", 0.0, 0.8333, 0.3581], ["N", 1.0, 0.3333, 0.3581], ["H", 0.3333, 1.0, 0.3366], ["H", 0.1667, 0.1667, 0.3366], ["H", 0.3333, 0.5, 0.3366], ["H", 0.5, 0.8333, 0.3366], ["H", 0.6667, 0.6667, 0.3366], ["H", 0.6667, 0.1667, 0.3366], ["H", 0.8333, 0.5, 0.3366], ["H", 0.0, 0.8333, 0.3366], ["H", 1.0, 0.3333, 0.3366], ["Ga", 0.9938, 0.4959, 0.0007], ["Ga", 0.1671, 0.8328, 0.0005], ["Ga", 0.999, 0.9996, 0.9999], ["Ga", 0.1627, 0.3298, 0.0024], ["Ga", 0.3261, 0.6635, 0.9998], ["Ga", 0.3357, 0.1648, 0.9993], ["Ga", 0.4902, 0.4943, 0.9996], ["Ga", 0.6637, 0.8342, 0.0001], ["Ga", 0.4978, 0.9954, 0.0015], ["Ga", 0.6604, 0.3324, 0.9975], ["Ga", 0.8284, 0.6685, 0.9974], ["Ga", 0.8284, 0.1639, 0.002], ["N", 0.161, 0.6633, 0.0137], ["N", 0.3326, 0.9991, 0.0141], ["N", 0.1682, 0.1646, 0.0127], ["N", 0.3272, 0.4988, 0.0143], ["N", 0.4952, 0.8272, 0.0137], ["N", 0.4963, 0.332, 0.0134], ["N", 0.6597, 0.6634, 0.0122], ["N", 0.8318, 0.9989, 0.0144], ["N", 0.6619, 0.1667, 0.0134], ["N", 0.8276, 0.5006, 0.0118], ["N", 0.9984, 0.8312, 0.0128], ["N", 0.9962, 0.3308, 0.0146], ["Ga", 0.1661, 0.6662, 0.0546], ["Ga", 0.3332, 0.0001, 0.0548], ["Ga", 0.1673, 0.1659, 0.0544], ["Ga", 0.3332, 0.5005, 0.0549], ["Ga", 0.4995, 0.8321, 0.0547], ["Ga", 0.4998, 0.3332, 0.0542], ["Ga", 0.6658, 0.666, 0.0538], ["Ga", 0.8333, 0.9998, 0.0549], ["Ga", 0.6658, 0.1675, 0.0544], ["Ga", 0.8319, 0.5004, 0.0535], ["Ga", 0.9995, 0.8324, 0.054], ["Ga", 0.9996, 0.3334, 0.0552], ["N", 0.0, 0.5, 0.0681], ["N", 0.1667, 0.8333, 0.0681], ["N", 0.0, 0.0, 0.0681], ["N", 0.1667, 0.3333, 0.0681], ["N", 0.3333, 0.6667, 0.0681], ["N", 0.3333, 0.1667, 0.0681], ["N", 0.5, 0.5, 0.0681], ["N", 0.6667, 0.8333, 0.0681], ["N", 0.5, 0.0, 0.0681], ["N", 0.6667, 0.3333, 0.0681], ["N", 0.8333, 0.6667, 0.0681], ["N", 0.8333, 0.1667, 0.0681], ["Ga", 0.0, 0.5, 0.1092], ["Ga", 0.1667, 0.8333, 0.1092], ["Ga", 0.0, 0.0, 0.1092], ["Ga", 0.1667, 0.3333, 0.1092], ["Ga", 0.3333, 0.6667, 0.1092], ["Ga", 0.3333, 0.1667, 0.1092], ["Ga", 0.5, 0.5, 0.1092], ["Ga", 0.6667, 0.8333, 0.1092], ["Ga", 0.5, 0.0, 0.1092], ["Ga", 0.6667, 0.3333, 0.1092], ["Ga", 0.8333, 0.6667, 0.1092], ["Ga", 0.8333, 0.1667, 0.1092], ["N", 0.1667, 0.6667, 0.1227], ["N", 0.3333, 1.0, 0.1227], ["N", 0.1667, 0.1667, 0.1227], ["N", 0.3333, 0.5, 0.1227], ["N", 0.5, 0.8333, 0.1227], ["N", 0.5, 0.3333, 0.1227], ["N", 0.6667, 0.6667, 0.1227], ["N", 0.8333, 1.0, 0.1227], ["N", 0.6667, 0.1667, 0.1227], ["N", 0.8333, 0.5, 0.1227], ["N", 0.0, 0.8333, 0.1227], ["N", 1.0, 0.3333, 0.1227], ["Ga", 0.1667, 0.6667, 0.1638], ["Ga", 0.3333, 1.0, 0.1638], ["Ga", 0.1667, 0.1667, 0.1638], ["Ga", 0.3333, 0.5, 0.1638], ["Ga", 0.5, 0.8333, 0.1638], ["Ga", 0.5, 0.3333, 0.1638], ["Ga", 0.6667, 0.6667, 0.1638], ["Ga", 0.8333, 1.0, 0.1638], ["Ga", 0.6667, 0.1667, 0.1638], ["Ga", 0.8333, 0.5, 0.1638], ["Ga", 0.0, 0.8333, 0.1638], ["Ga", 1.0, 0.3333, 0.1638], ["N", 0.0, 0.5, 0.1773], ["N", 0.1667, 0.8333, 0.1773], ["N", 0.0, 0.0, 0.1773], ["N", 0.1667, 0.3333, 0.1773], ["N", 0.3333, 0.6667, 0.1773], ["N", 0.3333, 0.1667, 0.1773], ["N", 0.5, 0.5, 0.1773], ["N", 0.6667, 0.8333, 0.1773], ["N", 0.5, 0.0, 0.1773], ["N", 0.6667, 0.3333, 0.1773], ["N", 0.8333, 0.6667, 0.1773], ["N", 0.8333, 0.1667, 0.1773], ["Ga", 0.0, 0.5, 0.2185], ["Ga", 0.1667, 0.8333, 0.2185], ["Ga", 0.0, 0.0, 0.2185], ["Ga", 0.1667, 0.3333, 0.2185], ["Ga", 0.3333, 0.6667, 0.2185], ["Ga", 0.3333, 0.1667, 0.2185], ["Ga", 0.5, 0.5, 0.2185], ["Ga", 0.6667, 0.8333, 0.2185], ["Ga", 0.5, 0.0, 0.2185], ["Ga", 0.6667, 0.3333, 0.2185], ["Ga", 0.8333, 0.6667, 0.2185], ["Ga", 0.8333, 0.1667, 0.2185], ["N", 0.1667, 0.6667, 0.2319], ["N", 0.3333, 1.0, 0.2319], ["N", 0.1667, 0.1667, 0.2319], ["N", 0.3333, 0.5, 0.2319], ["N", 0.5, 0.8333, 0.2319], ["N", 0.5, 0.3333, 0.2319], ["N", 0.6667, 0.6667, 0.2319], ["N", 0.8333, 1.0, 0.2319], ["N", 0.6667, 0.1667, 0.2319], ["N", 0.8333, 0.5, 0.2319], ["N", 0.0, 0.8333, 0.2319], ["N", 1.0, 0.3333, 0.2319], ["H", 0.3333, 1.0, 0.2534], ["H", 0.1667, 0.1667, 0.2534], ["H", 0.3333, 0.5, 0.2534], ["H", 0.5, 0.8333, 0.2534], ["H", 0.6667, 0.6667, 0.2534], ["H", 0.6667, 0.1667, 0.2534], ["H", 0.8333, 0.5, 0.2534], ["H", 0.0, 0.8333, 0.2534], ["H", 1.0, 0.3333, 0.2534], ["O", 0.9274, 0.608, 0.9139], ["O", 0.3055, 0.6336, 0.6275], ["Ge", 0.1467, 0.5403, 0.7963], ["O", 0.215, 0.3437, 0.7313], ["O", 0.7218, 0.9008, 0.8609], ["Ge", 0.6264, 0.4177, 0.8138], ["Ge", 0.8135, 0.3539, 0.8555], ["O", 0.9161, 0.2072, 0.9152], ["O", 0.7088, 0.342, 0.6299], ["O", 0.665, 0.0289, 0.8097], ["Ge", 0.3054, 0.4874, 0.9471], ["O", 0.579, 0.7423, 0.801], ["O", 0.37, 0.5253, 0.6778], ["O", 0.711, 0.3196, 0.8243], ["Ge", 0.5365, 0.0031, 0.6639], ["Ge", 0.5112, 0.2709, 0.9337], ["Er", 0.4062, 0.4013, 0.8794], ["Ge", 0.9993, 0.1336, 0.6487], ["O", 0.992, 0.9992, 0.9615], ["O", 0.1604, 0.9922, 0.6716], ["O", 0.0976, 0.0483, 0.7261], ["O", 0.8212, 0.7033, 0.9592], ["O", 0.4708, 0.9486, 0.7586], ["O", 0.5782, 0.4348, 0.9138], ["O", 0.4607, 0.0959, 0.6773], ["O", 0.1293, 0.6492, 0.7348], ["Er", 0.8427, 0.3351, 0.6576], ["O", 0.1833, 0.5278, 0.8313], ["Ge", 0.3615, 0.986, 0.9447], ["O", 0.1736, 0.6328, 0.6776], ["O", 0.4769, 0.9216, 0.8555], ["O", 0.356, 0.9735, 0.8056], ["Ge", 0.3304, 0.4904, 0.644], ["O", 0.76, 0.1708, 0.8631], ["Ge", 0.2158, 0.3271, 0.7679], ["O", 0.8758, 0.9593, 0.7693], ["O", 0.3063, 0.055, 0.8597], ["O", 0.4926, 0.9653, 0.9631], ["O", 0.6572, 0.8227, 0.6266], ["O", 0.5397, 0.3148, 0.7857], ["O", 0.7454, 0.1764, 0.7596], ["Ge", 0.0441, 0.6105, 0.7032], ["O", 0.6869, 0.6996, 0.6766], ["Ge", 0.054, 0.3188, 0.8919], ["Er", 0.5216, 0.7096, 0.701], ["Er", 0.6532, 0.6883, 0.8381], ["O", 0.5374, 0.4458, 0.842], ["O", 0.917, 0.428, 0.7011], ["O", 0.6919, 0.8721, 0.9616], ["O", 0.0833, 0.8801, 0.7754], ["Ge", 0.2303, 0.0389, 0.893], ["O", 0.2969, 0.6307, 0.9608], ["O", 0.1799, 0.296, 0.8771], ["Ge", 0.1758, 0.2067, 0.7064], ["Ge", 0.1642, 0.6554, 0.6424], ["O", 0.0135, 0.5045, 0.6293], ["O", 0.499, 0.5302, 0.6272], ["O", 0.5432, 0.0126, 0.6278], ["O", 0.1437, 0.3316, 0.9623], ["Ge", 0.839, 0.8618, 0.9476], ["O", 0.9597, 0.6924, 0.6904], ["O", 0.3758, 0.5344, 0.9128], ["O", 0.7485, 0.6728, 0.8841], ["O", 0.7504, 0.5967, 0.8087], ["Ge", 0.1103, 0.5962, 0.8555], ["Ge", 0.8023, 0.048, 0.6985], ["Er", 0.5668, 0.1331, 0.7856], ["Ge", 0.8702, 0.8688, 0.8793], ["O", 0.9009, 0.1979, 0.6307], ["O", 0.6431, 0.3456, 0.9598], ["O", 0.4758, 0.84, 0.6769], ["O", 0.0181, 0.0158, 0.6271], ["O", 0.8063, 0.9, 0.9131], ["O", 0.5205, 0.1194, 0.9226], ["O", 0.9364, 0.5524, 0.8454], ["Ge", 0.6611, 0.0094, 0.8457], ["O", 0.2082, 0.8363, 0.9626], ["O", 0.8301, 0.1817, 0.9634], ["O", 0.3636, 0.1408, 0.9602], ["O", 0.4255, 0.4492, 0.9629], ["O", 0.8139, 0.6843, 0.6284], ["O", 0.1073, 0.2451, 0.6752], ["Ge", 0.4495, 0.6327, 0.7782], ["O", 0.9924, 0.4031, 0.8696], ["O", 0.3387, 0.2456, 0.6924], ["O", 0.3663, 0.4523, 0.785], ["O", 0.0878, 0.3818, 0.777], ["Er", 0.6634, 0.0113, 0.9298], ["O", 0.3079, 0.6664, 0.7817], ["Ge", 0.0442, 0.0054, 0.7622], ["O", 0.158, 0.7991, 0.6292], ["Er", 0.1208, 0.6596, 0.9304], ["O", 0.0491, 0.9709, 0.8921], ["O", 0.1137, 0.4459, 0.9209], ["O", 0.2249, 0.6562, 0.8864], ["Er", 0.6731, 0.9373, 0.765], ["O", 0.0541, 0.6229, 0.7899], ["O", 0.9894, 0.4764, 0.9617], ["Er", 0.254, 0.8258, 0.765], ["Ge", 0.3358, 0.9339, 0.8407], ["O", 0.3577, 0.1903, 0.6314], ["O", 0.4591, 0.6222, 0.8641], ["O", 0.7157, 0.1187, 0.6774], ["Er", 0.9581, 0.8372, 0.6641], ["O", 0.6907, 0.911, 0.7186], ["O", 0.2514, 0.9154, 0.9138], ["O", 0.8968, 0.8313, 0.8442], ["O", 0.1701, 0.7753, 0.8428], ["Er", 0.9716, 0.735, 0.8139], ["Ge", 0.6599, 0.6813, 0.6413], ["Ge", 0.3278, 0.1263, 0.6659], ["O", 0.519, 0.6941, 0.7459], ["Er", 0.9235, 0.3295, 0.7416], ["O", 0.9342, 0.1807, 0.7173], ["Ge", 0.4042, 0.6873, 0.8911], ["Ge", 0.9815, 0.3206, 0.947], ["O", 0.7253, 0.383, 0.8826], ["Ge", 0.7596, 0.5351, 0.9009], ["O", 0.3422, 0.2095, 0.9076], ["O", 0.8804, 0.9939, 0.6721], ["O", 0.1628, 0.1634, 0.7807], ["O", 0.1997, 0.3462, 0.6266], ["O", 0.4912, 0.8329, 0.9113]]}, "definitions": "The barrier for holes is the channel's valence edge less the insulator's, and that for electrons is the insulator's conduction edge less the channel's. By our own rule, the glass's valence edge passes over one filled level for every 20 anions, which in oxides usually puts it 0.2 to 0.7 eV under the highest, and with nitrogen can put it further. Its conduction edge passes over up to as many empty levels that are spread over fewer than ten atoms.", "run_times": ["r²SCAN and HSE06 on the channel's crystal in our DFT code (4 atoms): 11 s on 16 vCPUs (Intel Xeon).", "melt, quench and vibrations of the glass with PET-MAD, 6 runs (114 atoms): 1,905 to 2,795 s each on 4 vCPUs (AMD EPYC).", "r²SCAN relaxation of the glass in our DFT code, 6 runs (114 atoms): 158 to 923 s each on 16 vCPUs (AMD EPYC, Intel Xeon).", "levels of the glass in our DFT code, once with HSE06 and twice with dielectric-dependent PBE0, 6 runs (114 atoms): 340 to 651 s each on 16 vCPUs (AMD EPYC, Intel Xeon).", "melt and quench of the insulator on the channel with PET-MAD, 10 runs (291 atoms): 856 to 1,694 s each on 16 vCPUs (AMD EPYC, Intel Xeon).", "r²SCAN relaxation of the stack in our DFT code, 10 runs (381 atoms): 420 to 1,597 s each on 16 vCPUs (AMD EPYC, Intel Xeon)."]}